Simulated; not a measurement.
{"formula": "MgFeO3", "space_group": "Pnma", "property": "Bader charges", "method": {"name": "r²SCAN+U (U = 2.5 eV on Fe), with Bader's analysis of the density", "program": "our DFT code", "known_error": "In our tests on over 100 crystals, our DFT code's and VASP's mean charges of an element differed by 0.01 e in the median, and by about 0.3 e at most, in perchlorates, where our DFT code's match a calculation with all the electrons."}, "notes": ["A Bader charge is not an oxidation state: in a salt it's usually smaller, and in an alloy it also counts how the atoms share the space.", "Our own script averages the atoms' charges, and gives any maximum of the density on a bond between two like atoms of a non-metal or metalloid to those atoms.", "Electrons between the atoms, as in an electride, count as an atom's unless the density has a maximum there.", "The remaining notes are on the crystal's structure and ground state.", "r²SCAN+U can choose the wrong magnetic order, or give one to a crystal that really has none."], "caution": "The crystal's structure or ground state is in some doubt; see the notes after the results.", "structure": {"cell": {"a": 5.208, "b": 7.312, "c": 4.979}, "sites": [["Mg", "4c", 0.0653, 0.25, 0.4817], ["Fe", "4a", 0, 0, 0], ["O", "4c", 0.4463, 0.25, 0.6266], ["O", "8d", 0.1938, 0.5661, 0.6901]], "relaxed_in": "r²SCAN+U (U = 2.5 eV on Fe)", "starting_structure": "a calculated one from the Open Quantum Materials Database"}, "values": {"mean_charges_e": {"Mg": 1.77, "Fe": 1.98, "O": -1.25}, "mean_basin_volumes_Å3": {"Mg": 4.8, "Fe": 6.7, "O": 12.0}}, "ground_state": {"method": "r²SCAN+U", "program": "our DFT code", "energy_above_hull_meV_per_atom": 129, "magnetic_order": "ferromagnetic"}, "notes_on_the_results": {"notes": ["The remaining notes are on the crystal's structure and ground state.", "Another structure of this formula, one from the Materials Project in space group P-1, lies 34 meV per atom below the crystal.", "The crystal comes out as a metal with its U, which suits insulators: a U favours moments, and an order of charges or orbitals that would open a gap can be missed."]}, "run_times": {"this_property": ["Our DFT code, r²SCAN+U single point with Bader charges (20 atoms, 512 k-points, spin-polarised): 53 s on 16 vCPUs (AMD EPYC)."]}}